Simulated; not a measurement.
{"series": "Core levels of the products of the adsorption of Cl2 on Si₀.₅Ge₀.₅(100)", "what_changes": "how the surface is ended", "about": "These values are gathered from the members' own records, and the series may have further members that aren't given here. A pair of members is compared in the methods that have both. The methods disagree on it if two put it in opposite orders, each by more than any stated margin, and it's otherwise too close to tell if one is within that margin. Signs are counted likewise. A percentage is null where the mean size is within the margin. Agreement between methods doesn't show that they're right.", "quantities": [{"quantity": "Cl 2p3/2 binding energy from the clean face's vacuum level, in eV", "methods_and_checks": ["Plane-wave PAW DFT in VASP 6.6.1, as the difference of total energies with and without a core hole, corrected on a surface for the hole's periodic images. Each functional takes the same structure, which r²SCAN+rVV10 in our DFT code relaxed, mostly from a learned potential's proposal. Each element's binding energies are tied to one measured line, so the functionals' agreement on their size shows little, and it's their changes between members that test them. The runs have a frozen core, and on our test molecules r²SCAN's 2p shifts of Al, Si, P and S were on average 6 to 7% larger than all-electron PySCF's, by up to 0.6 eV, and some metals' were off by as large a share or more. A small shift whose initial- and final-state parts nearly cancel can be off by a larger one. A member with unlike atoms of an element gives the sort that its note names. Unless the quantity names an element, that atom can be of another element from one member to the next, as the one that binds comes first. Outside metals each face has its own zero, its vacuum level, so a change of binding energy between faces includes that of their potentials, and spectra wouldn't show it as it stands. Members can differ in their site and coverage, and their own records have the known errors."], "members": [{"member": "bare Si₀.₅Ge₀.₅(100), with buckled dimers (p(2×2))", "note": "2p3/2 of Cl, bonded to Si of the surface", "r²SCAN": 203.62, "HSE06": 203.53, "PBEsol": 203.58}, {"member": "Si₀.₅Ge₀.₅(100)-(2×1), with one Cl on each dimer atom", "note": "2p3/2 of Cl, bonded to Si of the surface; the mean of 1 at 204.75 and 1 at 204.71 in r²SCAN", "r²SCAN": 204.73, "HSE06": 204.74, "PBEsol": 204.65}, {"member": "Si₀.₅Ge₀.₅(100)-(2×1), with one H on each dimer atom", "note": "2p3/2 of Cl, bonded to Si of the surface", "r²SCAN": 203.83, "HSE06": 203.79, "PBEsol": 203.79}, {"member": "Si₀.₅Ge₀.₅(100), with OH on each dimer's Si and H on its Ge, on alternate sides of the row", "note": "2p3/2 of Cl, bonded to Si of the surface", "r²SCAN": 203.67, "HSE06": 203.67, "PBEsol": 203.62}], "agreement": {"margin": 0.1, "all methods": {"on_each_member's_sign": {"agree": 4, "disagree": 0}, "on_each_pair's_order": {"agree": 5, "disagree": 0, "too_close_to_tell": 1}}, "HSE06 against r²SCAN": {"on_each_member's_sign": {"agree": 4, "disagree": 0}, "on_each_pair's_order": {"agree": 5, "disagree": 0, "too_close_to_tell": 1}, "mean_difference": -0.03, "mean_absolute_difference_as_percent_of_the_mean_size": 0.0, "mean_absolute_difference_in_changes_between_members_as_percent_of_their_mean_size": 9.7}, "PBEsol against r²SCAN": {"on_each_member's_sign": {"agree": 4, "disagree": 0}, "on_each_pair's_order": {"agree": 5, "disagree": 0, "too_close_to_tell": 1}, "mean_difference": -0.0525, "mean_absolute_difference_as_percent_of_the_mean_size": 0.0, "mean_absolute_difference_in_changes_between_members_as_percent_of_their_mean_size": 3.7}}}, {"quantity": "shift from free Cl2's Cl bonded to Cl, in eV", "methods_and_checks": ["Plane-wave PAW DFT in VASP 6.6.1, as the difference of total energies with and without a core hole, corrected on a surface for the hole's periodic images. Each functional takes the same structure, which r²SCAN+rVV10 in our DFT code relaxed, mostly from a learned potential's proposal. Each element's binding energies are tied to one measured line, so the functionals' agreement on their size shows little, and it's their changes between members that test them. The runs have a frozen core, and on our test molecules r²SCAN's 2p shifts of Al, Si, P and S were on average 6 to 7% larger than all-electron PySCF's, by up to 0.6 eV, and some metals' were off by as large a share or more. A small shift whose initial- and final-state parts nearly cancel can be off by a larger one. A member with unlike atoms of an element gives the sort that its note names. Unless the quantity names an element, that atom can be of another element from one member to the next, as the one that binds comes first. Outside metals each face has its own zero, its vacuum level, so a change of binding energy between faces includes that of their potentials, and spectra wouldn't show it as it stands. Members can differ in their site and coverage, and their own records have the known errors."], "members": [{"member": "bare Si₀.₅Ge₀.₅(100), with buckled dimers (p(2×2))", "note": "2p3/2 of Cl, bonded to Si of the surface; counted from free Cl2's Cl bonded to Cl", "r²SCAN": -4.3, "HSE06": -4.36, "PBEsol": -4.33}, {"member": "Si₀.₅Ge₀.₅(100)-(2×1), with one Cl on each dimer atom", "note": "2p3/2 of Cl, bonded to Si of the surface; the mean of 1 at -3.17 and 1 at -3.21 in r²SCAN; counted from free Cl2's Cl bonded to Cl", "r²SCAN": -3.19, "HSE06": -3.15, "PBEsol": -3.26}, {"member": "Si₀.₅Ge₀.₅(100)-(2×1), with one H on each dimer atom", "note": "2p3/2 of Cl, bonded to Si of the surface; counted from free Cl2's Cl bonded to Cl", "r²SCAN": -4.09, "HSE06": -4.11, "PBEsol": -4.12}, {"member": "Si₀.₅Ge₀.₅(100), with OH on each dimer's Si and H on its Ge, on alternate sides of the row", "note": "2p3/2 of Cl, bonded to Si of the surface; counted from free Cl2's Cl bonded to Cl", "r²SCAN": -4.25, "HSE06": -4.23, "PBEsol": -4.29}], "agreement": {"margin": 0.1, "all methods": {"on_each_member's_sign": {"agree": 4, "disagree": 0}, "on_each_pair's_order": {"agree": 5, "disagree": 0, "too_close_to_tell": 1}}, "HSE06 against r²SCAN": {"on_each_member's_sign": {"agree": 4, "disagree": 0}, "on_each_pair's_order": {"agree": 5, "disagree": 0, "too_close_to_tell": 1}, "mean_difference": -0.005, "mean_absolute_difference_as_percent_of_the_mean_size": 0.9, "mean_absolute_difference_in_changes_between_members_as_percent_of_their_mean_size": 9.7}, "PBEsol against r²SCAN": {"on_each_member's_sign": {"agree": 4, "disagree": 0}, "on_each_pair's_order": {"agree": 5, "disagree": 0, "too_close_to_tell": 1}, "mean_difference": -0.0425, "mean_absolute_difference_as_percent_of_the_mean_size": 1.1, "mean_absolute_difference_in_changes_between_members_as_percent_of_their_mean_size": 3.7}}}, {"quantity": "shift from the substrate's own line, of a surface atom that the species has changed, in eV", "methods_and_checks": ["Plane-wave PAW DFT in VASP 6.6.1, as the difference of total energies with and without a core hole, corrected on a surface for the hole's periodic images. Each functional takes the same structure, which r²SCAN+rVV10 in our DFT code relaxed, mostly from a learned potential's proposal. Each element's binding energies are tied to one measured line, so the functionals' agreement on their size shows little, and it's their changes between members that test them. The runs have a frozen core, and on our test molecules r²SCAN's 2p shifts of Al, Si, P and S were on average 6 to 7% larger than all-electron PySCF's, by up to 0.6 eV, and some metals' were off by as large a share or more. A small shift whose initial- and final-state parts nearly cancel can be off by a larger one. A member with unlike atoms of an element gives the sort that its note names. Unless the quantity names an element, that atom can be of another element from one member to the next, as the one that binds comes first. Outside metals each face has its own zero, its vacuum level, so a change of binding energy between faces includes that of their potentials, and spectra wouldn't show it as it stands. Members can differ in their site and coverage, and their own records have the known errors."], "members": [{"member": "bare Si₀.₅Ge₀.₅(100), with buckled dimers (p(2×2))", "note": "2p3/2 of surface Si bonded to Si and 2 Ge, and to Cl of the species", "r²SCAN": 0.54, "HSE06": 0.55, "PBEsol": 0.5}, {"member": "Si₀.₅Ge₀.₅(100)-(2×1), with one Cl on each dimer atom", "note": "2p3/2 of surface Si bonded to Cl and 2 Ge, and to Cl of the species", "r²SCAN": 1.53, "HSE06": 1.54, "PBEsol": 1.37}, {"member": "Si₀.₅Ge₀.₅(100)-(2×1), with one H on each dimer atom", "note": "2p3/2 of surface Si bonded to H, Si and Ge, and to Cl of the species", "r²SCAN": 0.95, "HSE06": 0.95, "PBEsol": 0.82}, {"member": "Si₀.₅Ge₀.₅(100), with OH on each dimer's Si and H on its Ge, on alternate sides of the row", "note": "2p3/2 of surface Si bonded to O, Si and Ge, and to Cl of the species", "r²SCAN": 1.71, "HSE06": 1.71, "PBEsol": 1.52}], "agreement": {"margin": 0.1, "all methods": {"on_each_member's_sign": {"agree": 4, "disagree": 0}, "on_each_pair's_order": {"agree": 6, "disagree": 0}}, "HSE06 against r²SCAN": {"on_each_member's_sign": {"agree": 4, "disagree": 0}, "on_each_pair's_order": {"agree": 6, "disagree": 0}, "mean_difference": 0.005, "mean_absolute_difference_as_percent_of_the_mean_size": 0.4, "mean_absolute_difference_in_changes_between_members_as_percent_of_their_mean_size": 1.0}, "PBEsol against r²SCAN": {"on_each_member's_sign": {"agree": 4, "disagree": 0}, "on_each_pair's_order": {"agree": 6, "disagree": 0}, "mean_difference": -0.13, "mean_absolute_difference_as_percent_of_the_mean_size": 11.0, "mean_absolute_difference_in_changes_between_members_as_percent_of_their_mean_size": 11.7}}}]}